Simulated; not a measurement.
{"formula": "Rb4Ce3VS8", "space_group": "R-3m", "property": "magnetic ground state among collinear orders", "method": {"name": "r²SCAN+rVV10", "program": "dft", "known_error": "On compounds of Ce, Yb and the actinides in our tests, it told rightly whether a magnet has a net moment or is an antiferromagnet in 29 of 41, and gave moments to 30 of 43 that have no magnetic order. Its competing phases and elements may have used any of our builds. Put on one zero, their energies agreed within 0.13 meV per atom in nine of ten, but about one magnetic run in fifty ended in another state."}, "notes": ["The moments are spins alone, and a site's is that within a sphere whose radius is about 0.4 of its atom's shortest bond.", "A label such as S2 counts that element's sites, in the structure's order.", "The polarisation is averaged over about 0.1 eV.", "r²SCAN leaves the 4f electron of trivalent Ce at the Fermi level, which can make an insulator a metal. A partly filled 4f shell has several states in r²SCAN, and a calculation can end in one that is up to 0.1 eV per atom above the lowest.", "Without a U, r²SCAN+rVV10 can turn an insulating sulfide or selenide with moments into a metal, as r²SCAN did GaV₄S₈ in our tests, though most such metals had no gap in HSE06 either.", "r²SCAN+rVV10 can give a metal moments that are too large, or that the real one lacks, and can choose the wrong order.", "The moment on Ce is the spin alone, without the orbital moment, which opposes the spin and is usually larger."], "caution": "Some of these results are doubtful; see the notes after them.", "structure": {"cell": {"a": 8.163, "c": 22.811}, "sites": [["Rb", "3a", 0, 0, 0], ["Rb", "9e", 0.5, 0, 0], ["Ce", "9d", 0.5, 0, 0.5], ["V", "3b", 0, 0, 0.5], ["S", "6c", 0, 0, 0.234], ["S", "18h", 0.1592, 0.8408, 0.5635]], "relaxed_in": "r²SCAN+rVV10", "starting_structure": "a calculated one from the Alexandria database"}, "values": {"magnetic_order": "ferromagnetic", "kind_of_order_is_decided_in_this_method": false, "net_moment_μB_per_formula_unit": 5.0, "magnetisation_T": 0.13, "site_moments_μB": {"Ce": 0.76, "V": 2.44, "S2": -0.03}, "spin_polarisation_at_fermi_level_percent": 100, "whole_band_gap_of_the_insulating_spin_eV": 2.82, "list_of_orders_from_another_structure_or_filling": [{"order": "spins opposed in 2/3 of the Ce–Ce pairs at 4.08 Å, 2/3 at 7.96 Å and 1/3 of the Ce–V pairs at 4.08 Å", "energy_meV_per_magnetic_atom": -35}, {"order": "spins opposed in 2/3 of the Ce–Ce pairs at 4.08 Å, 2/3 at 7.96 Å and 2/3 of the Ce–V pairs at 4.08 Å", "energy_meV_per_magnetic_atom": -31}, {"order": "spins opposed in none of the Ce–Ce pairs at 4.08 Å, all at 7.96 Å and all of the Ce–V pairs at 4.08 Å", "energy_meV_per_magnetic_atom": -28}, {"order": "Ce opposed to V (spins opposed in none of the Ce–Ce pairs at 4.08 Å, none at 7.96 Å and all of the Ce–V pairs at 4.08 Å)", "energy_meV_per_magnetic_atom": -28}, {"order": "parallel spins", "energy_meV_per_magnetic_atom": 0}]}, "ground_state": {"method": "r²SCAN+rVV10", "program": "dft", "energy_above_hull_meV_per_atom": 60}, "notes_on_the_results": {"notes": ["By their coarse meshes of k-points, the list's energies can be several meV off.", "The magnetic order is undecided, since an order that lay near or below parallel spins in rougher runs has no final run on this structure. The values are for the lowest that has one.", "This is the lowest state found from 11 collinear starts. The list's distances and energies, per Ce or V atom, are from rougher runs with fewer k-points, on the structure to which parallel spins first relaxed. With the two compared states relaxed and with the full k-points, the best other state lies 6.8 meV per Ce or V atom higher. The list leaves out further states, from −0.1 up.", "Parallel spins gain 62 meV per Ce or V atom in another structure, to which an opposed order led. Much of that gain may come from another filling of the f orbitals, and not from the atoms' moves.", "Another order, which lay 31 meV per Ce or V atom below parallel spins in the rougher runs, has no final run on this state's structure. So their lead may be smaller.", "The list is from before parallel spins gained 62 meV per Ce or V atom, so its differences hold much of that gain, and aren't couplings of the spins.", "The ground state's Fermi level lies less than 0.1 eV below a gap of about 0.7 eV, with 1 hole between them for every 16 atoms. It is a half-metal, with its gap in the minority spin."]}}